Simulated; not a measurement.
{"formula": "CoMnCr2O6", "space_group": "R3", "property": "piezoelectric response", "method": {"name": "r²SCAN+U (U = 2.3 eV on Co, 1.7 eV on Mn and 1 eV on Cr), from the Berry phases and stresses of strained cells, the Born charges and the vibrations at Γ, at 0 K, with those charges from Berry phases, and with the electronic permittivity in HSE06, in its magnetic order", "program": "dft", "known_error": "In our tests of r²SCAN on three crystals like wurtzite, d₃₃ was 2 to 20% from the measured one, and a soft crystal's coefficients, or those whose electrons' and atoms' parts largely cancel, can be much further off; none of those tests was on a magnet."}, "notes": ["Perturbation theory here doesn't take r²SCAN with spin, so the electronic permittivity, on which k² and g rest in part, is HSE06's. In our tests HSE06's electronic permittivity was 5% below the measured one in MnO, and 7 to 25% below PBEsol+U's in four oxides.", "The coefficients are the independent ones of one domain, in Voigt's notation, with x along a and y in the plane of a and b. e is for a held strain, and d for a free crystal. Both change sign in the inverted crystal.", "The remaining notes are on the crystal's structure and ground state.", "In our tests on oxides, the gap in r²SCAN with a U missed measured ones by 0.5 eV on average, and was about as often too wide as too narrow.", "r²SCAN+U can choose the wrong magnetic order, or give one to a crystal that really has none."], "caution": "Some of these results are doubtful; see the notes after them.", "values": {"largest_longitudinal_e_C_per_m2": 0.37, "largest_longitudinal_d_pC_per_N": 1.5, "largest_shear_d_pC_per_N": 2.7, "size_of_hydrostatic_d_pC_per_N": 0.6, "largest_longitudinal_g_mV_m_per_N": 14.6, "largest_thickness_coupling_k2_percent": 0.3, "largest_shear_thickness_coupling_k2_percent": 0.7, "largest_clamped_film_e31f_C_per_m2": 0.43, "largest_harvesting_figure_GPa": 1.8, "e_C_per_m2": {"e11": 0.22, "e14": 0.17, "e15": 0.17, "e22": 0.05, "e31": 0.23, "e33": 0.01}, "d_pC_per_N": {"d11": 1.1, "d14": 1.5, "d15": 1.5, "d22": 0.2, "d31": 0.6, "d33": -0.5}, "elastic_constants_GPa": {"C11": 371, "C12": 156, "C13": 148, "C33": 331, "C44": 117, "C14": -2.8, "C15": -2.4}}, "structure": {"cell": {"a": 4.991, "c": 13.526}, "sites": [["Co", "3a", 0, 0, 0], ["Mn", "3a", 0, 0, 0.486], ["Cr", "3a", 0, 0, 0.2886], ["Cr", "3a", 0, 0, 0.7948], ["O", "9b", 0.0157, 0.3003, 0.3919], ["O", "9b", 0.021, 0.6742, 0.5528]], "relaxed_in": "r²SCAN+U (U = 2.3 eV on Co, 1.7 eV on Mn and 1 eV on Cr)", "starting_structure": "a calculated one from the Alexandria database"}, "ground_state": {"method": "r²SCAN+U", "program": "dft", "energy_above_hull_meV_per_atom": 27, "magnetic_order": "ferrimagnetic"}, "notes_on_the_results": {"notes": ["The longitudinal e is largest in size along (x, y, z) = (−0.40, 0.81, 0.43), at +0.37 C/m². Of that, +0.02 comes from the electrons with the atoms held, and +0.35 from the atoms' shifts, to which the vibration at 529 cm⁻¹ (74% O, 13% Mn and 12% Cr, by kinetic energy) gives +0.23.", "A plate's most nearly longitudinal thickness vibration has a coupling k² of up to 0.3%, with the plate's normal along (x, y, z) = (−0.41, 0.82, 0.41). Along it, the static permittivity with the cell held is 11.7, and the stiffness against stretching is 371 GPa. A shear thickness vibration's k² is up to 0.7%, with the normal along (x, y, z) = (0.04, 0.97, 0.26). Its motion is along (x, y, z) = (0.97, 0.02, −0.22), with an e of 0.27 C/m² in size and a stiffness at zero field of 106 GPa. The static permittivity along that normal is 11.4.", "In a film that its substrate holds in the plane, the transverse coefficient e₃₁,f, which is the charge on its faces for a stretch in the plane, is up to 0.43 C/m² in size, with the film's normal along (x, y, z) = (0.98, 0.00, 0.18). With that normal, e₃₁,f is −0.43 C/m² for a stretch along (x, y, z) = (0.10, 0.83, −0.55), against −0.05 for one across that. Of the −0.43, −0.11 comes from the electrons with the atoms held, and −0.32 from the atoms' shifts, to which the vibration at 529 cm⁻¹ (74% O, 13% Mn and 12% Cr, by kinetic energy) gives −0.48. The harvesting figure e₃₁,f²/ε is up to 1.8 GPa, with the normal along (x, y, z) = (0.99, 0.00, 0.17), where the film's relative permittivity is 11.3.", "In size, the largest longitudinal d is 1.5 pC/N, along (x, y, z) = (−0.41, 0.84, 0.36). The largest voltage coefficient g of a plate with electrodes on its faces, which is d over the free crystal's permittivity, both along its normal, is 14.6 mV m/N, along (x, y, z) = (−0.42, 0.85, 0.33). The largest shear coefficient of any cut is 2.7 pC/N in size, with the field along (x, y, z) = (0.09, 0.99, 0.14), and the shear in a plane that contains the field. The hydrostatic coefficient, which is the polarisation that an equal pressure on all sides gives, is 0.6 pC/N in size. For a field along the polar axis, in whichever sense gives the larger result, the least of the three principal strain coefficients is −0.5 pC/N. That is no further from zero than its error of 0.8 pC/N, so its sign isn't settled.", "For comparison, the crystal was relaxed again and calculated wholly in PBEsol, with a U of 3.32 eV on Co, 2.8 eV on Cr and 3.9 eV on Mn. Its volume there is 0.6% smaller. Its gap on the k-mesh is then 1.20 eV. That gives a largest longitudinal e of 0.25 C/m² and d of 1.1 pC/N. That relaxation, and any run in PBEsol with phonons or Berry phases, count in this record's times, but not in its values."]}, "run_times": {"this_property": ["r²SCAN+U finite-difference Γ-point phonons with their ground state (10 atoms, 196 k-points, spin-polarised): 3.4 min on 16 vCPUs (AMD EPYC).", "r²SCAN+U single point with Berry-phase polarisation, 2 runs (10 atoms, spin-polarised): 46 s (6×6×6 k-mesh) and 48 s (7×7×7 k-mesh) on 4 vCPUs (Intel Xeon).", "r²SCAN+U single point with Berry-phase polarisation, 24 runs (10 atoms, spin-polarised): from 14 s (6×6×6 k-mesh) to 2.1 min (7×7×7 k-mesh) on 16 vCPUs, summing to 9.4 min.", "HSE06 single point (10 atoms, 4×4×4 k-mesh, spin-polarised): 59 s on 16 vCPUs (Intel Xeon).", "HSE06 DFPT permittivity and Born charges with their ground state (10 atoms, 4×4×4 k-mesh, further k-points of its own for the field's response, spin-polarised): 1.7 min on 16 vCPUs (AMD EPYC).", "PBEsol+U single point, 5 runs (10 atoms, spin-polarised): from 6 s (4×4×4 k-mesh, light settings) to 20 s (98 k-points) on 4 vCPUs, summing to 69 s.", "PBEsol+U search for the lowest filling of the orbitals, 2 runs (10 atoms, 3×3×3 k-mesh, spin-polarised, light settings): 12 to 36 s each on 4 vCPUs (Intel Xeon).", "PBEsol+U relaxation (10 atoms, 98 k-points, spin-polarised, 6 steps): 41 s on 4 vCPUs (Intel Xeon).", "PBEsol+U single point with band energies (10 atoms, 432 k-points, bands at 114 k-points, spin-polarised): 10 s on 16 vCPUs (AMD EPYC).", "PBEsol+U single point with band energies, 2 runs (10 atoms, 432 k-points, spin-polarised): 38 s (bands at 15 k-points) and 51 s (bands at 38 k-points) on 4 vCPUs (Intel Xeon).", "PBEsol+U DFPT Γ-point phonons, permittivity and Born charges with their ground state (10 atoms, 245 k-points, further k-points of its own for the field's response, spin-polarised): 89 s on 16 vCPUs (AMD EPYC).", "PBEsol+U single point with Berry-phase polarisation (10 atoms, 7×7×7 k-mesh, spin-polarised): 38 s on 4 vCPUs (Intel Xeon).", "PBEsol+U single point with Berry-phase polarisation, 4 runs (10 atoms, 7×7×7 k-mesh, spin-polarised): 18 to 23 s each on 16 vCPUs (AMD EPYC), summing to 79 s.", "Together these used 5.3 vCPU-hours."]}}